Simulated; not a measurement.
{"formula": "Mg4In3Al", "space_group": "P4/mmm", "property": "electric field gradients and quadrupole couplings", "method": {"name": "r²SCAN", "program": "dft", "known_error": "In our tests on 74 crystals, 83 quadrupole couplings of various elements lay typically 10% from the measured ones, and within 25% four times in five, though small ones can be far off."}, "notes": ["Spin–orbit coupling is left out, which can move the gradients at and beside In. In our tests it moved some heavy elements' by next to nothing, and Bi's in Bi₂Se₃ by over half."], "caution": "Some of these results are doubtful; see the notes after them.", "structure": {"cell": {"a": 3.659, "c": 13.12}, "sites": [["Mg", "2g", 0, 0, 0.1297], ["Mg", "2g", 0, 0, 0.3853], ["In", "1c", 0.5, 0.5, 0], ["In", "2h", 0.5, 0.5, 0.2599], ["Al", "1d", 0.5, 0.5, 0.5]], "relaxed_in": "r²SCAN", "starting_structure": "a calculated one from the Alexandria database"}, "values": {"sites": null}, "ground_state": {"method": "r²SCAN", "program": "dft", "energy_above_hull_meV_per_atom": 66, "magnetic_order": "none"}, "notes_on_the_results": {"notes": ["The gradients are for atoms at rest. Vzz is the tensor's principal value of largest size, in 10²¹ V/m², and η its asymmetry. C_Q is the size of eQVzz/h, for ²⁷Al, which has spin 5/2 and Q = +146.6 mb (Stone, IAEA, INDC(NDS)-0833, 2021). A site's number counts its element's sites in the structure's order. None is given as a value, since a gradient at Al didn't settle.", "The gradient at Al didn't settle, since its Vzz of about +0.03 changes by 0.04 on a coarser mesh of k-points.", "Vzz at other sites: Mg1 −0.29, Mg2 −0.40, In1 +0.38, In2 −1.49. Vzz at In1 is unsure, since it changes much with the k-points.", "At another element's site that isn't called unsure, a coarser mesh of k-points may change the gradient by up to a quarter, or by 0.04 × 10²¹ V/m² where it is small."]}, "run_times": {"this_property": ["r²SCAN single point with electric field gradients (8 atoms, 2,312 k-points): 10 s on 16 vCPUs (AMD EPYC).", "r²SCAN single point with electric field gradients (8 atoms, 1,152 k-points): 11 s on 4 vCPUs (AMD EPYC).", "Together these used 3.4 vCPU-minutes."]}}